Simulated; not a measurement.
{"formula": "LaBS3", "space_group": "Pna2_1", "property": "Seebeck coefficient against doping and temperature", "of": {"carriers": "electrons"}, "method": {"name": "Boltzmann equation at a constant relaxation time, on r²SCAN's bands with spin–orbit coupling", "program": "The DFT code and BoltzTraP2 26.3.1", "known_error": "In our only tests with gaps over 1 eV in r²SCAN, on three oxides and TiCoSb, whose gaps reach 2.2 eV, it fell short of all 14 measured coefficients, typically by a third. Our checks add no k-points between the lines that a note describes, so a value can occasionally be off by several times what they show, above all where many bands cross near an edge, as in a supercell."}, "notes": ["Each mass is that of one parabolic band with as many electrons and the same conductivity or Seebeck coefficient.", "The values without an axis are for grains of all orientations side by side.", "While one sign of carrier conducts, the coefficient depends on how the relaxation time changes with energy, and not on its length. The second set of values has scattering in proportion to the density of states, which in doped crystals missed measurements by more, nearly always falling short, and sometimes had the wrong sign.", "Doping only moves the Fermi level in the static crystal's bands, which is crude at 10²¹ per cm³. Phonon drag and polarons are left out, and whether the crystal can be so doped or so heated isn't calculated.", "The remaining notes are on the crystal's structure and ground state.", "The gap in r²SCAN is typically 20 to 30% too narrow, by our tests."], "caution": "Some of these results are doubtful; see the notes after them.", "structure": {"cell": {"a": 7.805, "b": 6.04, "c": 9.033}, "sites": [["La", "4a", 0.1138, 0.0738, 0], ["B", "4a", 0.1479, 0.5939, 0.1719], ["S", "4a", 0.0052, 0.5896, 0.0149], ["S", "4a", 0.1719, 0.8347, 0.2917], ["S", "4a", 0.2034, 0.8659, 0.7037]], "relaxed_in": "r²SCAN", "starting_structure": "a guess, made by putting other elements into another crystal's structure, and relaxing or resizing it with learned potentials"}, "values": {"net_doping_per_cm3": [1e+18, 1e+19, 1e+20, 1e+21], "seebeck_coefficient_microvolt_per_K": {"300 K": [-721, -522, -326, -136], "600 K": [-777, -579, -380, -182], "900 K": [-802, -603, -404, -204]}, "seebeck_coefficient_with_scattering_by_density_of_states_microvolt_per_K": {"300 K": [-655, -457, -266, -117], "600 K": [-761, -562, -365, -178], "900 K": [-795, -596, -398, -201]}, "seebeck_coefficient_by_axis_microvolt_per_K": {"a": {"300 K": [-696, -498, -301, -108], "600 K": [-756, -557, -359, -161], "900 K": [-785, -587, -388, -189]}, "b": {"300 K": [-739, -541, -344, -151], "600 K": [-793, -594, -396, -196], "900 K": [-818, -620, -421, -221]}, "c": {"300 K": [-734, -536, -339, -149], "600 K": [-784, -586, -387, -186], "900 K": [-803, -604, -406, -204]}}, "conductivity_over_relaxation_time_1e18_per_ohm_m_s": {"300 K": [0.01, 0.1, 0.98, 8.4], "600 K": [0.0071, 0.071, 0.71, 6.4], "900 K": [0.0056, 0.056, 0.56, 5.2]}, "conductivity_over_relaxation_time_by_axis_1e18_per_ohm_m_s": {"a": {"300 K": [0.012, 0.12, 1.1, 8.5], "600 K": [0.0068, 0.068, 0.67, 5.7], "900 K": [0.0049, 0.049, 0.48, 4.3]}, "b": {"300 K": [0.006, 0.06, 0.59, 5.5], "600 K": [0.0049, 0.049, 0.49, 4.6], "900 K": [0.0041, 0.041, 0.41, 3.9]}, "c": {"300 K": [0.012, 0.12, 1.2, 11], "600 K": [0.0097, 0.097, 0.96, 9.0], "900 K": [0.0078, 0.078, 0.77, 7.2]}}, "fermi_level_above_the_conduction_band_bottom_eV": {"300 K": [-0.15, -0.09, -0.03, 0.04], "600 K": [-0.37, -0.25, -0.12, 0.01], "900 K": [-0.59, -0.41, -0.23, -0.04]}, "conductivity_mass_in_electron_masses": {"300 K": [2.8, 2.8, 2.9, 3.4], "600 K": [4.0, 4.0, 4.0, 4.4], "900 K": [5.0, 5.0, 5.1, 5.5]}, "seebeck_mass_in_electron_masses": {"300 K": [5.8, 5.8, 5.8, 5.3], "600 K": [4.5, 4.5, 4.5, 4.1], "900 K": [3.6, 3.6, 3.6, 3.3]}, "highest_power_factor_over_relaxation_time_1e10_W_per_m_K2_s": {"300 K": 17, "600 K": 21, "900 K": 21}, "doping_at_that_power_factor_per_cm3": {"300 K": 6e+20, "600 K": 9e+20, "900 K": 1e+21}, "seebeck_coefficient_at_that_power_factor_microvolt_per_K": {"300 K": -179, "600 K": -191, "900 K": -204}, "gap_of_these_bands_eV": 2.76}, "ground_state": {"method": "r²SCAN", "program": "dft", "energy_above_hull_meV_per_atom": 0, "magnetic_order": "none"}, "notes_on_the_results": {"notes": ["The bands have a gap of 2.76 eV, against a gap of 2.78 eV without spin–orbit coupling. r²SCAN puts empty f bands too low and filled ones too high, so these results would be unreliable if the narrow f bands of La lay near a band edge, which this calculation doesn't tell.", "Within 0.3 eV of their bottom, the conduction bands have minima at a point near k = (0.31, 0.18, 0) (2 valleys, in one spin–orbit branch), at the zone-boundary point k = (0, 0.5, 0.5) (one valley, shared by 2 bands, 0.01 eV higher), at a point near k = (0.31, 0.18, 0) (4 valleys, in one spin–orbit branch, 0.02 eV higher), at a point near k = (0.5, 0.5, 0.21) (2 valleys, 0.16 eV higher) and further off at other points. Here k is in the reciprocal axes of the conventional cell. Valleys with a barrier of under 15 meV between them count as one. Where the coupling parts the spins, a valley that is named for a point may lie beside it. Where two bands cross, the interpolation can make the crossing look like a valley.", "The sums count the calculated bands' states within 1.2 eV of the band edges, with BoltzTraP2's limit on the Fermi function's argument (fd._FD_XMAX) set to 60. For the second set, our script finds the mean squared velocity at each energy in bins of 0.005 meV, on up to eight randomly shifted k-meshes. Some of the higher conduction bands in that range were left out, which can make the values at 900 K slightly off.", "BoltzTraP2 interpolated the bands from 667 k-points that symmetry leaves distinct, and misses further points near the edges by about 1 meV. The crystal's lattice planes lie up to 9.0 Å apart, so each k-point near a band edge was put on a line of 12 across the zone, at right angles to those planes. As a check, the sums were repeated with lines of half as many, and with a Fourier series that is smoother from one line to the next, each time with other random shifts. That changes the given tables of Seebeck coefficients and conductivities by 3% or less, with a coefficient's size taken as at least 86 μV/K and at most 500.", "The highest power factor is sought among the dopings of 10¹⁷ to 10²¹ per cm³ that give the coefficient the carriers' own sign, and leave the Fermi level within 0.5 eV of the gap. At 900 K it is still rising at one of those limits."]}, "run_times": {"this_property": ["r²SCAN+SOC single point with band energies, 3 runs (20 atoms, 24 k-points): from 32 s (bands at 26 k-points) to 2.2 min (bands at 149 k-points) on 16 vCPUs (AMD EPYC), summing to 4.0 min.", "r²SCAN+SOC single point with band energies, 2 runs (20 atoms, 24 k-points, bands at 225 k-points): 3.8 to 11 min each on 16 vCPUs (Intel Xeon).", "BoltzTraP2, band interpolation and Boltzmann transport, 3 runs (20 atoms, 64 bands): from 49 s to 57 s (both of those: 667 irreducible k-points) on 4 vCPUs (Intel Xeon), summing to 2.7 min.", "BoltzTraP2, band interpolation and search for valleys (20 atoms, 64 bands, 223 irreducible k-points): 3 s on 4 vCPUs (AMD EPYC).", "Together these used 5.1 vCPU-hours."]}}